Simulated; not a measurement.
{"series": "Ions by the loss of X from RuO2X, in the gas", "what_changes": "the ligand X", "about": "These values are gathered from the members' own records, and the series may have further members that aren't given here. A pair of members is compared in the methods that have both. The methods disagree on it if two put it in opposite orders, each by more than any stated margin, and it's otherwise too close to tell if one is within that margin. Signs are counted likewise. A percentage is null where the mean size is within the margin. Agreement between methods doesn't show that they're right.", "quantities": [{"quantity": "the threshold at 0 K of dissociative attachment, with the electron on what is lost, in eV", "methods_and_checks": ["A threshold is the least energy that an electron has to bring for the parts at rest, with no barrier or resonance calculated, and a negative one means that the step gives out energy. Single points in PySCF, in a triple-zeta basis with diffuse functions (quadruple zeta for CCSD(T)), on ωB97X-D3(BJ) structures, with a shared spin–orbit shift and, unless the value is vertical, zero-point energy. A member may never have been made. Each ion has the lowest form that any start reached. Other isomers weren't searched for, and may lie lower. Thresholds of attachment aren't checked against measurements."], "members": [{"member": "e⁻ + RuO2H → RuO2 + H⁻ (X = H)", "ωB97M-V": 1.67, "PBE0-D3(BJ)": 2.03, "r²SCAN-D4": 2.38, "B2GP-PLYP-D3(BJ)": 2.13, "CCSD(T)": 1.94}, {"member": "e⁻ + RuO2F → RuO2 + F⁻ (X = F)", "ωB97M-V": 0.53, "PBE0-D3(BJ)": 0.84, "r²SCAN-D4": 1.41, "B2GP-PLYP-D3(BJ)": 0.81, "CCSD(T)": 0.79}, {"member": "e⁻ + RuO2Br → RuO2 + Br⁻ (X = Br)", "ωB97M-V": -0.78, "PBE0-D3(BJ)": -0.39, "r²SCAN-D4": 0.08, "B2GP-PLYP-D3(BJ)": -0.25, "CCSD(T)": -0.45}, {"member": "e⁻ + RuO2I → RuO2 + I⁻ (X = I)", "note": "ωB97M-V is 0.39 eV from CCSD(T) for this value, so the main value is unsure.", "ωB97M-V": -1.04, "PBE0-D3(BJ)": -0.61, "r²SCAN-D4": -0.16, "B2GP-PLYP-D3(BJ)": -0.4, "CCSD(T)": -0.66}, {"member": "e⁻ + RuO2(OH) → RuO2 + OH⁻ (X = OH, hydroxo)", "ωB97M-V": 1.31, "PBE0-D3(BJ)": 1.68, "r²SCAN-D4": 2.16, "B2GP-PLYP-D3(BJ)": 1.6, "CCSD(T)": 1.52}], "agreement": {"margin": 0.05, "all methods": {"on_each_member's_sign": {"agree": 4, "disagree": 1}, "on_each_pair's_order": {"agree": 10, "disagree": 0}}, "PBE0-D3(BJ) against ωB97M-V": {"on_each_member's_sign": {"agree": 5, "disagree": 0}, "on_each_pair's_order": {"agree": 10, "disagree": 0}, "mean_difference": 0.372, "mean_absolute_difference_as_percent_of_the_mean_size": 34.9, "mean_absolute_difference_in_changes_between_members_as_percent_of_their_mean_size": 3.6}, "r²SCAN-D4 against ωB97M-V": {"on_each_member's_sign": {"agree": 4, "disagree": 1}, "on_each_pair's_order": {"agree": 10, "disagree": 0}, "mean_difference": 0.836, "mean_absolute_difference_as_percent_of_the_mean_size": 78.4, "mean_absolute_difference_in_changes_between_members_as_percent_of_their_mean_size": 4.9}, "B2GP-PLYP-D3(BJ) against ωB97M-V": {"on_each_member's_sign": {"agree": 5, "disagree": 0}, "on_each_pair's_order": {"agree": 10, "disagree": 0}, "mean_difference": 0.44, "mean_absolute_difference_as_percent_of_the_mean_size": 41.3, "mean_absolute_difference_in_changes_between_members_as_percent_of_their_mean_size": 12.8}, "CCSD(T) against ωB97M-V": {"on_each_member's_sign": {"agree": 5, "disagree": 0}, "on_each_pair's_order": {"agree": 10, "disagree": 0}, "mean_difference": 0.29, "mean_absolute_difference_as_percent_of_the_mean_size": 27.2, "mean_absolute_difference_in_changes_between_members_as_percent_of_their_mean_size": 5.5}}}, {"quantity": "the threshold at 0 K of dissociative ionisation, in eV", "methods_and_checks": ["A threshold is the least energy that an electron has to bring for the parts at rest, with no barrier or resonance calculated, and a negative one means that the step gives out energy. Single points in PySCF, in a triple-zeta basis with diffuse functions (quadruple zeta for CCSD(T)), on ωB97X-D3(BJ) structures, with a shared spin–orbit shift and, unless the value is vertical, zero-point energy. A member may never have been made. Each ion has the lowest form that any start reached. Other isomers weren't searched for, and may lie lower. The check that follows covers only the members that are marked as within it. On 16 measured thresholds of dissociative ionisation (of halomethanes, three hydrides and three carbonyls), ωB97M-V is off by a mean of 0.25 eV (2.1%), which passes the limit of 3% that was set beforehand, as do its trends."], "members": [{"member": "e⁻ + RuO2H → RuO2⁺ + H + 2 e⁻ (X = H)", "ωB97M-V": 12.51, "PBE0-D3(BJ)": 12.51, "r²SCAN-D4": 12.61, "B2GP-PLYP-D3(BJ)": 12.73, "CCSD(T)": 12.5}, {"member": "e⁻ + RuO2F → RuO2⁺ + F + 2 e⁻ (X = F)", "ωB97M-V": 13.93, "PBE0-D3(BJ)": 13.95, "r²SCAN-D4": 14.25, "B2GP-PLYP-D3(BJ)": 14.25, "CCSD(T)": 13.97}, {"member": "e⁻ + RuO2Br → RuO2⁺ + Br + 2 e⁻ (X = Br)", "ωB97M-V": 12.52, "PBE0-D3(BJ)": 12.77, "r²SCAN-D4": 12.96, "B2GP-PLYP-D3(BJ)": 13.07, "CCSD(T)": 12.65}, {"member": "e⁻ + RuO2I → RuO2⁺ + I + 2 e⁻ (X = I)", "note": "The spin–orbit shift, which is only rough for a transition metal's ions, is 0.32 eV for this value.", "ωB97M-V": 11.95, "PBE0-D3(BJ)": 12.25, "r²SCAN-D4": 12.39, "B2GP-PLYP-D3(BJ)": 12.61, "CCSD(T)": 12.12}, {"member": "e⁻ + RuO2(OH) → RuO2⁺ + OH + 2 e⁻ (X = OH, hydroxo)", "ωB97M-V": 13.09, "PBE0-D3(BJ)": 13.15, "r²SCAN-D4": 13.33, "B2GP-PLYP-D3(BJ)": 13.42, "CCSD(T)": 13.13}], "agreement": {"margin": 0.05, "all methods": {"on_each_member's_sign": {"agree": 5, "disagree": 0}, "on_each_pair's_order": {"agree": 9, "disagree": 0, "too_close_to_tell": 1}}, "PBE0-D3(BJ) against ωB97M-V": {"on_each_member's_sign": {"agree": 5, "disagree": 0}, "on_each_pair's_order": {"agree": 9, "disagree": 0, "too_close_to_tell": 1}, "mean_difference": 0.126, "mean_absolute_difference_as_percent_of_the_mean_size": 1.0, "mean_absolute_difference_in_changes_between_members_as_percent_of_their_mean_size": 18.3}, "r²SCAN-D4 against ωB97M-V": {"on_each_member's_sign": {"agree": 5, "disagree": 0}, "on_each_pair's_order": {"agree": 9, "disagree": 0, "too_close_to_tell": 1}, "mean_difference": 0.308, "mean_absolute_difference_as_percent_of_the_mean_size": 2.4, "mean_absolute_difference_in_changes_between_members_as_percent_of_their_mean_size": 19.4}, "B2GP-PLYP-D3(BJ) against ωB97M-V": {"on_each_member's_sign": {"agree": 5, "disagree": 0}, "on_each_pair's_order": {"agree": 9, "disagree": 0, "too_close_to_tell": 1}, "mean_difference": 0.416, "mean_absolute_difference_as_percent_of_the_mean_size": 3.3, "mean_absolute_difference_in_changes_between_members_as_percent_of_their_mean_size": 24.4}, "CCSD(T) against ωB97M-V": {"on_each_member's_sign": {"agree": 5, "disagree": 0}, "on_each_pair's_order": {"agree": 9, "disagree": 0, "too_close_to_tell": 1}, "mean_difference": 0.074, "mean_absolute_difference_as_percent_of_the_mean_size": 0.6, "mean_absolute_difference_in_changes_between_members_as_percent_of_their_mean_size": 9.9}}}, {"quantity": "the threshold at 0 K of dissociative attachment, with the electron on what remains, in eV", "methods_and_checks": ["A threshold is the least energy that an electron has to bring for the parts at rest, with no barrier or resonance calculated, and a negative one means that the step gives out energy. Single points in PySCF, in a triple-zeta basis with diffuse functions (quadruple zeta for CCSD(T)), on ωB97X-D3(BJ) structures, with a shared spin–orbit shift and, unless the value is vertical, zero-point energy. A member may never have been made. Each ion has the lowest form that any start reached. Other isomers weren't searched for, and may lie lower. Thresholds of attachment aren't checked against measurements."], "members": [{"member": "e⁻ + RuO2H → RuO2⁻ + H (X = H)", "ωB97M-V": 0.17, "PBE0-D3(BJ)": 0.33, "r²SCAN-D4": 0.68, "B2GP-PLYP-D3(BJ)": 0.52, "CCSD(T)": 0.39}, {"member": "e⁻ + RuO2F → RuO2⁻ + F (X = F)", "ωB97M-V": 1.6, "PBE0-D3(BJ)": 1.78, "r²SCAN-D4": 2.32, "B2GP-PLYP-D3(BJ)": 2.04, "CCSD(T)": 1.86}, {"member": "e⁻ + RuO2Br → RuO2⁻ + Br (X = Br)", "note": "ωB97M-V is 0.36 eV from CCSD(T) for this value, so the main value is unsure.", "ωB97M-V": 0.19, "PBE0-D3(BJ)": 0.59, "r²SCAN-D4": 1.03, "B2GP-PLYP-D3(BJ)": 0.86, "CCSD(T)": 0.54}, {"member": "e⁻ + RuO2I → RuO2⁻ + I (X = I)", "note": "ωB97M-V is 0.40 eV from CCSD(T) for this value, so the main value is unsure.", "ωB97M-V": -0.38, "PBE0-D3(BJ)": 0.08, "r²SCAN-D4": 0.47, "B2GP-PLYP-D3(BJ)": 0.4, "CCSD(T)": 0.01}, {"member": "e⁻ + RuO2(OH) → RuO2⁻ + OH (X = OH, hydroxo)", "ωB97M-V": 0.75, "PBE0-D3(BJ)": 0.97, "r²SCAN-D4": 1.4, "B2GP-PLYP-D3(BJ)": 1.21, "CCSD(T)": 1.03}], "agreement": {"margin": 0.05, "all methods": {"on_each_member's_sign": {"agree": 4, "disagree": 1}, "on_each_pair's_order": {"agree": 9, "disagree": 0, "too_close_to_tell": 1}}, "PBE0-D3(BJ) against ωB97M-V": {"on_each_member's_sign": {"agree": 4, "disagree": 1}, "on_each_pair's_order": {"agree": 9, "disagree": 0, "too_close_to_tell": 1}, "mean_difference": 0.284, "mean_absolute_difference_as_percent_of_the_mean_size": 46.0, "mean_absolute_difference_in_changes_between_members_as_percent_of_their_mean_size": 18.1}, "r²SCAN-D4 against ωB97M-V": {"on_each_member's_sign": {"agree": 4, "disagree": 1}, "on_each_pair's_order": {"agree": 9, "disagree": 0, "too_close_to_tell": 1}, "mean_difference": 0.714, "mean_absolute_difference_as_percent_of_the_mean_size": 115.5, "mean_absolute_difference_in_changes_between_members_as_percent_of_their_mean_size": 19.2}, "B2GP-PLYP-D3(BJ) against ωB97M-V": {"on_each_member's_sign": {"agree": 4, "disagree": 1}, "on_each_pair's_order": {"agree": 9, "disagree": 0, "too_close_to_tell": 1}, "mean_difference": 0.54, "mean_absolute_difference_as_percent_of_the_mean_size": 87.4, "mean_absolute_difference_in_changes_between_members_as_percent_of_their_mean_size": 24.0}, "CCSD(T) against ωB97M-V": {"on_each_member's_sign": {"agree": 4, "disagree": 0, "too_close_to_tell": 1}, "on_each_pair's_order": {"agree": 9, "disagree": 0, "too_close_to_tell": 1}, "mean_difference": 0.3, "mean_absolute_difference_as_percent_of_the_mean_size": 48.5, "mean_absolute_difference_in_changes_between_members_as_percent_of_their_mean_size": 9.5}}}]}